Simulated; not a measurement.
{"formula": "Ba2Pt2Au", "space_group": "Immm", "property": "orbital make-up of the electronic states", "method": {"name": "r²SCAN, with Löwdin's projections of the states", "program": "our DFT code", "known_error": "In our tests on 61 crystals, our DFT code and VASP agreed within 0.05 eV on a centre and 1 point on a share nine times in ten, but another choice of orbitals often changes a share by 10 to 60% of itself, and typically moves a centre by 0.1 eV, or by 0.3 for an early metal's d and 0.7 for a metal's p."}, "notes": ["Our DFT code projects the states on free atoms' orbitals, made orthogonal by Löwdin's method, and our own script averages over energy, so counts and shares are approximate.", "A shell's centre is the mean energy of the middle 80% of its filled states, over all its element's atoms, and its marks are the means around their 10% and 90% points. Its count includes its share of the bonds, so a formally empty shell has one too.", "Energies are from the Fermi level, and states are counted down to −12 eV, or −17 for Ba 5p. A shell may have gaps between its marks, so its centre is a mean and needn't be a level. Weight in a distant band can pull a mark far out, and the centre too.", "Densities of states are of both spins, and are converged to about 5%, except beside narrow peaks and in dips. Those at the Fermi level are averaged over about 0.1 eV, so beside a steep edge they take in its tail.", "The rest of the states lies in shells that aren't named, such as most elements' outer s, or in no orbital, as between the atoms. Most metals' empty p shells aren't projected on, so their neighbours' counts and shares take in part of that weight.", "The empty d shell of Ba is projected on for the shares, and not for the counts.", "The d shell of Ba is wide enough to take in part of the neighbours' states, so its weight at the Fermi level can be too high.", "These states are calculated without spin–orbit coupling, which would split Au 5d, Ba 5p and Pt 5d."], "structure": {"cell": {"a": 4.873, "b": 5.69, "c": 9.432}, "sites": [["Ba", "4i", 0, 0, 0.3063], ["Pt", "4g", 0, 0.2534, 0], ["Au", "2b", 0, 0.5, 0.5]], "relaxed_in": "r²SCAN", "starting_structure": "a calculated one from the Alexandria database"}, "values": {"filled_shells": {"Ba 5p": {"electrons_per_atom": 6.0, "centre_eV": -13.94, "lower_mark_eV": -14.4, "upper_mark_eV": -13.3}, "Pt 5d": {"electrons_per_atom": 9.4, "centre_eV": -2.72, "lower_mark_eV": -4.4, "upper_mark_eV": -1.4}, "Au 5d": {"electrons_per_atom": 9.8, "centre_eV": -4.64, "lower_mark_eV": -5.4, "upper_mark_eV": -2.8}}, "states_at_the_fermi_level_per_eV_per_atom": 0.33, "mean_states_per_eV_per_atom_in_ranges_from_the_fermi_level": {"−1.5 to 0 eV": 0.49, "−0.3 to 0 eV": 0.3, "0 to 0.3 eV": 0.4, "0 to 1.5 eV": 0.59}, "shares_at_the_fermi_level_percent": {"Ba 5d": 38, "Pt 5d": 23, "Au 5d": 4, "the rest": 35}, "states_at_the_fermi_level_per_eV_per_atom_of_its_element": {"Ba 5d": 0.31, "Pt 5d": 0.19, "Au 5d": 0.063}}, "ground_state": {"method": "r²SCAN", "program": "our DFT code", "energy_above_hull_meV_per_atom": 49, "magnetic_order": "none"}, "notes_on_the_results": {"notes": ["Within 1.5 eV of the Fermi level the density of states, per eV and atom and averaged over about 0.1 eV, is highest (1.05) at −1.45 eV. Within 1.5 eV of the Fermi level it is lowest (0.17) at −0.70 eV."]}, "run_times": {"this_property": ["Our DFT code, r²SCAN single point with density of states, 2 runs (5 atoms, 8×8×8 k-mesh, 15×15×15 k-mesh for the density of states): 17 to 18 s each on 16 vCPUs (AMD EPYC).", "Of these, the runs added for the analysis of the shells (methods run: r²SCAN) used 4.8 vCPU-minutes.", "Of these, the runs added for the analysis of the Fermi level (methods run: r²SCAN) used 4.5 vCPU-minutes.", "A calculation may also rest on runs that weren't added for it."]}}